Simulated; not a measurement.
{"formula": "CaPd2Al2", "space_group": "I4/mmm", "property": "Bader charges", "method": {"name": "r²SCAN, with Bader's analysis of the density", "program": "our DFT code", "known_error": "In our tests on over 100 crystals, our DFT code's and VASP's mean charges of an element differed by 0.01 e in the median, and by about 0.3 e at most, in perchlorates, where our DFT code's match a calculation with all the electrons."}, "notes": ["Sites are numbered by element in the order of the structure's list, and are given only where an element's atoms differ by 0.05 e or more.", "A Bader charge is not an oxidation state: in a salt it's usually smaller, and in an alloy it also counts how the atoms share the space.", "Our own script averages the atoms' charges, and gives any maximum of the density on a bond between two like atoms of a non-metal or metalloid to those atoms.", "Electrons between the atoms, as in an electride, count as an atom's unless the density has a maximum there."], "caution": "The crystal's structure or ground state is in some doubt; see the notes after the results.", "structure": {"cell": {"a": 4.28, "c": 20.642}, "sites": [["Ca", "4e", 0, 0, 0.1269], ["Pd", "4d", 0, 0.5, 0.25], ["Pd", "4e", 0, 0, 0.4308], ["Al", "4c", 0, 0.5, 0], ["Al", "4e", 0, 0, 0.3113]], "relaxed_in": "r²SCAN", "starting_structure": "a calculated one from the Alexandria database"}, "values": {"mean_charges_e": {"Ca": 1.43, "Pd": -2.09, "Al": 1.37}, "charges_of_unlike_sites_e": {"Pd1": -1.69, "Pd2": -2.49, "Al1": 1.17, "Al2": 1.58}, "mean_basin_volumes_Å3": {"Ca": 13.9, "Pd": 29.2, "Al": 11.1}}, "ground_state": {"method": "r²SCAN", "program": "our DFT code", "energy_above_hull_meV_per_atom": 47, "magnetic_order": "none"}, "notes_on_the_results": {"notes": ["The remaining notes are on the crystal's structure and ground state.", "Another structure of this formula, one from Alexandria in space group P4/nmm, lies 18 meV per atom below the crystal."]}, "run_times": {"this_property": ["Our DFT code, r²SCAN single point with Bader charges (10 atoms, 512 k-points): 27 s on 4 vCPUs (Intel Xeon)."]}}